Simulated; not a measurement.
{"formula": "CaScNi2As2", "space_group": "P6_3/mmc", "property": "Bader charges", "method": {"name": "r²SCAN, with Bader's analysis of the density", "program": "our DFT code", "known_error": "In our tests on over 100 crystals, our DFT code's and VASP's mean charges of an element differed by 0.01 e in the median, and by about 0.3 e at most, in perchlorates, where our DFT code's match a calculation with all the electrons."}, "notes": ["A Bader charge is not an oxidation state: in a salt it's usually smaller, and in an alloy it also counts how the atoms share the space.", "Our own script averages the atoms' charges, and gives any maximum of the density on a bond between two like atoms of a non-metal or metalloid to those atoms.", "Electrons between the atoms, as in an electride, count as an atom's unless the density has a maximum there."], "values": {"mean_charges_e": {"Ca": 1.41, "Sc": 1.56, "Ni": -0.37, "As": -1.12}, "mean_basin_volumes_Å3": {"Ca": 13.8, "Sc": 10.1, "Ni": 15.7, "As": 23.7}}, "structure": {"cell": {"a": 4.088, "c": 14.193}, "sites": [["Ca", "2b", 0, 0, 0.25], ["Sc", "2a", 0, 0, 0], ["Ni", "4f", "1/3", "2/3", 0.0909], ["As", "4f", "1/3", "2/3", 0.6118]], "relaxed_in": "r²SCAN", "starting_structure": "a calculated one, made by putting other elements into a structure from the Materials Project or the Crystallography Open Database and relaxing it with the learned potential PET-OMat"}, "ground_state": {"method": "r²SCAN", "program": "our DFT code", "energy_above_hull_meV_per_atom": 22, "magnetic_order": "none"}, "run_times": {"this_property": ["Our DFT code, r²SCAN single point with Bader charges (12 atoms, 576 k-points): 37 s on 4 vCPUs (Intel Xeon)."]}}